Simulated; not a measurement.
{"formula": "LaY2Sb3", "space_group": "P-3m1", "property": "electric field gradients and quadrupole couplings", "method": {"name": "r²SCAN+rVV10", "program": "dft", "known_error": "In our tests on 74 crystals, 83 quadrupole couplings of various elements lay typically 10% from the measured ones, and within 25% four times in five, though small ones can be far off."}, "notes": ["The gradients are for atoms at rest. Vzz is the tensor's principal value of largest size. A coupling is the size of eQVzz/h, for the isotope's tabulated quadrupole moment Q (Stone, IAEA, INDC(NDS)-0833, 2021). A site's number counts its element's sites in the structure's order.", "Spin–orbit coupling is left out, which can move the gradients at and beside Sb. In our tests it moved some heavy elements' by next to nothing, and Bi's in Bi₂Se₃ by over half."], "caution": "Some of these results are doubtful; see the notes after them.", "values": {"sites": {"La": {"Vzz_1e21_V_per_m2": 0.5, "asymmetry": 0.0, "isotope": "139La", "quadrupole_coupling_size_MHz": 2.49, "highest_NQR_line_MHz": 0.533}, "Y": {"Vzz_1e21_V_per_m2": -0.08, "asymmetry": 0.0}, "Sb1": {"Vzz_1e21_V_per_m2": -0.13, "asymmetry": 0.0, "Vzz_axis": "along c", "isotope": "121Sb", "quadrupole_coupling_size_MHz": 1.65, "highest_NQR_line_MHz": 0.494}, "Sb2": {"Vzz_1e21_V_per_m2": 0.05, "asymmetry": 0.0, "Vzz_axis": "along c", "isotope": "121Sb", "quadrupole_coupling_size_MHz": 0.683, "highest_NQR_line_MHz": 0.205}}}, "structure": {"cell": {"a": 4.455, "c": 10.909}, "sites": [["La", "1a", 0, 0, 0], ["Y", "2d", "1/3", "2/3", 0.3393], ["Sb", "1b", 0, 0, 0.5], ["Sb", "2d", "1/3", "2/3", 0.8213]], "relaxed_in": "r²SCAN+rVV10", "starting_structure": "a calculated one from the Open Quantum Materials Database"}, "ground_state": {"method": "r²SCAN+rVV10", "program": "dft", "energy_above_hull_meV_per_atom": 7, "magnetic_order": "none"}, "notes_on_the_results": {"notes": ["By Löwdin's projections, Sb1's p orbital along the axis of Vzz holds 1.34 electrons, and the two across it 1.35 each on average; Sb2's p orbital along the axis of Vzz holds 1.32 electrons, and the two across it 1.32 each on average. These counts move charge from anions to cations, so they compare only between sites with like neighbours, and to about 0.03 electron. In our tests an imbalance of under 0.2 electron followed the gradient poorly.", "At La and Y, a coarser mesh of k-points may change the gradient by up to a quarter, or by 0.04 × 10²¹ V/m² where it is small."]}, "run_times": {"this_property": ["r²SCAN+rVV10 single point with electric field gradients, 2 runs (6 atoms): 8 s (1,125 k-points) and 14 s (1,944 k-points) on 16 vCPUs (AMD EPYC).", "r²SCAN+rVV10 single point (6 atoms, 605 k-points): 21 s on 4 vCPUs (AMD EPYC).", "Together these used 7.3 vCPU-minutes."]}}